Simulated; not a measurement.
{"formula": "Ba2CaAsO6", "space_group": "Fm-3m", "property": "relaxed structure and formation energy", "method": {"name": "r²SCAN", "program": "dft", "known_error": "On oxides and halides in our tests, it missed measured formation enthalpies by 0.07 eV per atom and volumes by 1% on average. Its competing phases and elements may have used any of our builds. Put on one zero, their energies agreed within 0.13 meV per atom in nine of ten, but about one magnetic run in fifty ended in another state."}, "notes": ["A learned potential took the relaxation's first steps, and DFT finished it. No distortion of lower symmetry was looked for, except any that an order of spins or orbitals brings, so the crystal may be unstable against one.", "The hull is built from a list of measured and predicted phases of these elements, in the same method. Most of those were relaxed by a learned potential and then loosely by DFT, which in a few left the potential's cell as it was.", "The states at the Fermi level are averaged over about 0.1 eV.", "The formation energy is relative to bcc Ba, fcc Ca, black As (not its usual form) and O₂ molecules.", "Our list of phases has no other structure of this formula, so none was compared.", "r²SCAN can give a metal moments that are too large, or that the real one lacks, and can choose the wrong order."], "caution": "Some of these results are doubtful; see the notes after them.", "structure": {"cell": {"a": 8.249}, "sites": [["Ba", "8c", 0.25, 0.25, 0.25], ["Ca", "4a", 0, 0, 0], ["As", "4b", 0.5, 0.5, 0.5], ["O", "24e", 0.277, 0, 0]], "relaxed_in": "r²SCAN", "before_relaxation": {"source": "a calculated one from the Alexandria database", "space_group": "Fm-3m", "cell": {"a": 8.355}, "sites": [["Ba", "8c", 0.25, 0.25, 0.25], ["Ca", "4a", 0, 0, 0], ["As", "4b", 0.5, 0.5, 0.5], ["O", "24e", 0.2762, 0, 0]]}}, "values": {"formation_energy_eV_per_atom": -2.486, "energy_above_hull_meV_per_atom": 111, "cohesive_energy_eV_per_atom": 5.09, "band_gap_eV": 0.0, "states_at_fermi_level_per_eV_per_atom": 0.52, "unenhanced_sommerfeld_coefficient_mJ_per_K2_per_mol_of_atoms": 1.24, "density_g_per_cm3": 5.75, "volume_Å3_per_atom": 14.03, "magnetic_order": "ferromagnetic", "kind_of_order_is_decided_in_this_method": true, "net_moment_μB_per_formula_unit": 1.0, "dimensions_of_bonding": 3, "is_polar": false, "nearest_neighbours_Å": {"As–O": 1.84, "Ca–O": 2.29, "Ba–O": 2.92}, "neighbours": {"Ba": "12 O at 2.92 Å [BaO₁₂ cuboctahedron]", "Ca": "6 O at 2.29 Å [CaO₆ octahedron]", "As": "6 O at 1.84 Å [AsO₆ octahedron]", "O": "1 As at 1.84 Å, 1 Ca at 2.29 Å and 4 Ba at 2.92 Å"}, "shortest_distances_of_other_pairs_Å": {"Ba–Ca": 3.57}, "lowest_mixture_of_other_formulas": [{"formula": "Ba3(AsO4)2", "space_group": "R-3m", "share_of_atoms": 0.65, "formation_energy_eV_per_atom": -2.524, "structure_is_from": "the Materials Project"}, {"formula": "CaO", "space_group": "Fm-3m", "share_of_atoms": 0.2, "formation_energy_eV_per_atom": -3.219, "structure_is_from": "the Materials Project"}, {"formula": "BaO2", "space_group": "I4/mmm", "share_of_atoms": 0.15, "formation_energy_eV_per_atom": -2.087, "structure_is_from": "the Materials Project"}], "energy_above_that_mixture_meV_per_atom": 111}, "notes_on_the_results": {"notes": ["Through its 12 O, Ba shares faces with 6 Ba, 4 Ca and 4 As, and corners with 12 Ba. Through its 6 O, Ca shares faces with 8 Ba, and corners with 6 As. Through its 6 O, As shares faces with 8 Ba, and corners with 6 Ca.", "The crystal's carriers and moments are those of holes in its anions' p bands. A functional without exact exchange spreads such holes too far, and so can a hybrid on the same symmetric structure. A real crystal would probably trap them, on single anions or in bonds between two, and not be a magnetic metal."]}, "run_times": {"relaxation_and_ground_state": ["The learned potential PET-MAD, first guess at the structure, which DFT may not use (10 atoms): 11 s on 4 vCPUs (AMD EPYC).", "r²SCAN single point, 8 runs: from 5 s (10 atoms, 6×6×6 k-mesh, light settings) to 18 s (10 atoms, 6×6×6 k-mesh, spin-polarised, light settings) on 4 vCPUs (AMD EPYC), summing to 89 s.", "r²SCAN single point, 3 runs (20 atoms, 108 k-points, spin-polarised, light settings): 5 to 13 s each on 16 vCPUs (AMD EPYC), summing to 24 s.", "r²SCAN relaxation (10 atoms, 7×7×7 k-mesh, spin-polarised, 4 steps): 7 s on 16 vCPUs (AMD EPYC).", "r²SCAN single point with band energies (10 atoms, 9×9×9 k-mesh, bands at 68 k-points, spin-polarised): 10 s on 16 vCPUs (AMD EPYC).", "r²SCAN single point with band energies (10 atoms, 9×9×9 k-mesh, bands at 2 k-points, spin-polarised): 12 s on 4 vCPUs (AMD EPYC).", "Together these used 18 vCPU-minutes."]}}